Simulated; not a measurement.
{"formula": "MnTa3Se8", "space_group": "Imm2", "property": "Bader charges", "method": {"name": "r²SCAN+rVV10, with Bader's analysis of the density", "program": "our DFT code", "known_error": "In our tests on over 100 crystals, our DFT code's and VASP's mean charges of an element differed by 0.01 e in the median, and by about 0.3 e at most, in perchlorates, where our DFT code's match a calculation with all the electrons."}, "notes": ["Sites are numbered by element in the order of the structure's list, and are given only where an element's atoms differ by 0.05 e or more.", "A Bader charge is not an oxidation state: in a salt it's usually smaller, and in an alloy it also counts how the atoms share the space.", "Our own script averages the atoms' charges, and gives any maximum of the density on a bond between two like atoms of a non-metal or metalloid to those atoms.", "The values leave out spin–orbit coupling.", "The remaining notes are on the crystal's structure and ground state.", "Without a U, r²SCAN+rVV10 can turn an insulating sulfide or selenide with moments into a metal, as r²SCAN did GaV₄S₈ in our tests, though most such metals had no gap in HSE06 either.", "r²SCAN+rVV10 can give a metal moments that are too large, or that the real one lacks, and can choose the wrong order."], "caution": "Some of these results are doubtful; see the notes after them.", "values": {"mean_charges_e": null}, "structure": {"cell": {"a": 3.446, "b": 25.531, "c": 5.936}, "sites": [["Mn", "2a", 0, 0, 0], ["Ta", "2b", 0, 0.5, 0.0188], ["Ta", "4d", 0, 0.2502, 0.0154], ["Se", "4d", 0, 0.0628, 0.3367], ["Se", "4d", 0, 0.1843, 0.6818], ["Se", "4d", 0, 0.315, 0.6812], ["Se", "4d", 0, 0.438, 0.3556]], "relaxed_in": "r²SCAN+rVV10", "starting_structure": "a calculated one, made by putting other elements into a structure from the Materials Project or the Crystallography Open Database and relaxing it with the learned potential PET-OMat"}, "ground_state": {"method": "r²SCAN+rVV10", "program": "our DFT code", "energy_above_hull_meV_per_atom": 47, "magnetic_order": "ferrimagnetic"}, "notes_on_the_results": {"notes": ["A run for this analysis departs from the ground state's: a moment differs by 0.46 μB. So one of the two isn't converged, or they are in different states. For that reason its figures, which follow, don't count as the crystal's values.", "Bader charges, in e, as each element's mean: Mn +0.97, Ta +1.65 and Se −0.74.", "Where an element's atoms differ, their charges by site are: Ta1 +1.71, Ta2 +1.63, Se1 −0.70, Se2 −0.83, Se3 −0.83 and Se4 −0.61.", "The atoms' regions have mean volumes, in Å³, of: Mn 11.0, Ta 13.8 and Se 26.1.", "The remaining notes are on the crystal's structure and ground state.", "In its magnetic order, a distortion shifts atoms by up to 0.01 Å, which is averaged out in the structure that is given."]}, "run_times": {"this_property": ["Our DFT code, r²SCAN+rVV10 single point with Bader charges (24 atoms, 196 k-points, spin-polarised): 13 min on 16 vCPUs (Intel Xeon)."]}}